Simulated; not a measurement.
{"formula": "ScWC2", "space_group": "R-3m", "property": "orbital make-up of the electronic states", "method": {"name": "r²SCAN, with Löwdin's projections of the states", "program": "our DFT code", "known_error": "In our tests on 61 crystals, our DFT code and VASP agreed within 0.05 eV on a centre and 1 point on a share nine times in ten, but another choice of orbitals often changes a share by 10 to 60% of itself, and typically moves a centre by 0.1 eV, or by 0.3 for an early metal's d and 0.7 for a metal's p."}, "notes": ["Our DFT code projects the states on free atoms' orbitals, made orthogonal by Löwdin's method, and our own script averages over energy, so counts and shares are approximate.", "A shell's centre is the mean energy of the middle 80% of its filled states, over all its element's atoms, and its marks are the means around their 10% and 90% points. Its count includes its share of the bonds, so a formally empty shell has one too.", "Energies are from the Fermi level, and states are counted down to −17 eV. A shell may have gaps between its marks, so its centre is a mean and needn't be a level. Weight in a distant band can pull a mark far out, and the centre too.", "Densities of states are of both spins, and are converged to about 5%, except beside narrow peaks and in dips. Those at the Fermi level are averaged over about 0.1 eV, so beside a steep edge they take in its tail.", "The rest of the states lies in shells that aren't named, such as most elements' outer s, or in no orbital, as between the atoms. Most metals' empty p shells aren't projected on, so their neighbours' counts and shares take in part of that weight.", "The d shell of Sc is wide enough to take in part of the neighbours' states, so its weight in the filled states and at the Fermi level can be too high.", "These states are calculated without spin–orbit coupling, which would split W 5d."], "values": {"filled_shells": {"Sc 3d": {"electrons_per_atom": 1.9, "centre_eV": null, "lower_mark_eV": null, "upper_mark_eV": -1.1}, "W 5d": {"electrons_per_atom": 4.5, "centre_eV": null, "lower_mark_eV": null, "upper_mark_eV": -1.2}, "C 2p": {"electrons_per_atom": 3.4, "centre_eV": -3.88, "lower_mark_eV": -6.1, "upper_mark_eV": -1.5}}, "states_at_the_fermi_level_per_eV_per_atom": 0.4, "mean_states_per_eV_per_atom_in_ranges_from_the_fermi_level": {"−1.5 to 0 eV": 0.23, "−0.3 to 0 eV": 0.37, "0 to 0.3 eV": 0.38, "0 to 1.5 eV": 0.27}, "shares_at_the_fermi_level_percent": {"W 5d": 53, "C 2p": 27, "Sc 3d": 14, "the rest": 5}, "states_at_the_fermi_level_per_eV_per_atom_of_its_element": {"Sc 3d": 0.23, "W 5d": 0.86, "C 2p": 0.22}}, "structure": {"cell": {"a": 3.122, "c": 15.78}, "sites": [["Sc", "3a", 0, 0, 0], ["W", "3b", 0, 0, 0.5], ["C", "6c", 0, 0, 0.2438]], "relaxed_in": "r²SCAN", "starting_structure": "a calculated one from the Open Quantum Materials Database"}, "ground_state": {"method": "r²SCAN", "program": "our DFT code", "energy_above_hull_meV_per_atom": 0, "magnetic_order": "none"}, "notes_on_the_results": {"notes": ["Part of Sc 3d lies far down, among the s bands, which pull its lower mark down to −9.8 eV, and can pull its centre too, which comes out at −3.68 eV, so neither is given as a value.", "Part of W 5d lies far down, among the s bands, which pull its lower mark down to −10.4 eV, and can pull its centre too, which comes out at −4.76 eV, so neither is given as a value.", "Within 1.5 eV of the Fermi level the density of states, per eV and atom and averaged over about 0.1 eV, is highest (0.41) at −0.05 eV. It stays above half of that from −0.58 to +1.28 eV. Within 1.5 eV of the Fermi level it is lowest (0.15) at −1.05 eV."]}, "run_times": {"this_property": ["Our DFT code, r²SCAN single point with density of states (4 atoms, 13×13×13 k-mesh, 25×25×25 k-mesh for the density of states): 8 s on 16 vCPUs (AMD EPYC)."]}}